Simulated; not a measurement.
{"formula": "LiGdUF8", "space_group": "I-4", "property": "Mössbauer parameters", "of": {"nucleus": "155Gd"}, "method": {"name": "r²SCAN", "program": "dft", "known_error": "In our tests its isomer shifts missed 17 measured ones by 0.02 mm/s on average, of a range of 0.7."}, "notes": ["The parameters are for atoms at rest. Velocities are for the γ ray of 86.5 keV. They are calculated without the U, on the structure and in the magnetic order that r²SCAN+U gave. The coupling is eQVzz, for the ground level's tabulated quadrupole moment Q of +1270 mb (Stone, IAEA, INDC(NDS)-0833, 2021).", "The isomer shift is against a source in SmPd₃, from the density at the nucleus by a straight line that is fitted to the measured shifts of 17 sites. Thirteen of those sites are in closely related silicides, and none is in an oxide. In our tests on three metals, Vzz was 0.4 to 1.6 times the measured one.", "Spin–orbit coupling is left out, which can move the gradients at and beside Gd and U. In our tests it moved some heavy elements' by next to nothing, and Bi's in Bi₂Se₃ by over half.", "The gradients are those of the magnetic state, whose order, uneven filling of the orbitals or slight distortion can give a site a gradient or an asymmetry that the structure's symmetry forbids.", "The remaining notes are on the crystal's structure and ground state.", "The ground state's moments on uranium are the spins alone, without the orbital moments that spin–orbit coupling brings. The real moments on uranium, and their order, may be quite different, or they may vanish.", "In our tests on UO₂, CeO₂ and CeF₃, the gap in r²SCAN+U was about 1 to 3 eV too narrow (against the measured gaps in Chen and Kaltsoyannis, J. Phys. Chem. C 126, 11426, 2022; Lukens et al., Chemical Science, 2023; and Itoh et al., Journal of Luminescence, 2009).", "With spin–orbit coupling a gap in r²SCAN+U is usually too narrow, so it needn't be nearer the real one than the gap without.", "r²SCAN+U can choose the wrong magnetic order, or give one to a crystal that really has none."], "caution": "The crystal's structure or ground state is in some doubt; see the notes after the results.", "values": {"sites": {"Gd": {"isomer_shift_mm_per_s": 0.61, "quadrupole_coupling_mm_per_s": -0.77, "Vzz_1e21_V_per_m2": -1.76, "asymmetry": 0.14, "Vzz_axis": "along c"}}}, "structure": {"cell": {"a": 5.327, "c": 10.954}, "sites": [["Li", "2a", 0, 0, 0], ["Gd", "2c", 0, 0.5, 0.25], ["U", "2b", 0, 0, 0.5], ["F", "8g", 0.1598, 0.2803, 0.0756], ["F", "8g", 0.173, 0.8006, 0.6637]], "relaxed_in": "r²SCAN+U (U = 1 eV on uranium)", "starting_structure": "a calculated one, made by putting other elements into a structure from the Materials Project or the Crystallography Open Database and relaxing it with the learned potential PET-OMat"}, "ground_state": {"method": "r²SCAN+U", "program": "dft", "energy_above_hull_meV_per_atom": 59, "magnetic_order": "ferrimagnetic", "kind_of_order_is_decided_in_this_method": false}, "notes_on_the_results": {"notes": ["No hyperfine field is given, since in our tests at Eu and Gd its contact part was 3 to 8 times the whole measured field.", "The remaining notes are on the crystal's structure and ground state.", "The magnetic order is undecided, since the lowest states are too close to rank with confidence.", "A distortion to a lower symmetry strains the crystal by up to 0.6% and shifts atoms by up to 0.03 Å, which is averaged out in the structure that is given.", "The electrons with a U may settle in several states, and this is the lowest that a search found in this cell."]}, "run_times": {"this_property": ["r²SCAN single point, 2 runs (22 atoms, spin-polarised): 56 s (36 k-points) and 3.6 min (120 k-points) on 16 vCPUs (Intel Xeon).", "r²SCAN single point with electric field gradients (22 atoms, 120 k-points, spin-polarised): 83 s on 16 vCPUs (AMD EPYC).", "Together these used 94 vCPU-minutes."]}}